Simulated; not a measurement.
{"formula": "CrMnGaN", "space_group": "P-3m1", "property": "electric field gradients and quadrupole couplings", "method": {"name": "r²SCAN", "program": "dft", "known_error": "In our tests on 74 crystals, none a known magnet or with a U, 83 quadrupole couplings lay typically 10% from the measured ones, but small ones can be far off, and in four salts with nearly degenerate d orbitals Fe's Mössbauer splittings were mostly 1.6 to 3 times too large."}, "notes": ["The gradients are for atoms at rest. Vzz is the tensor's principal value of largest size. A coupling is the size of eQVzz/h, for the isotope's tabulated quadrupole moment Q (Stone, IAEA, INDC(NDS)-0833, 2021). A site's number counts its element's sites in the structure's order.", "The gradients are those of the magnetic state, whose order, uneven filling of the orbitals or slight distortion can give a site a gradient or an asymmetry that the structure's symmetry forbids. Where it makes a site's atoms differ, the largest is given. An NQR line leaves out the hyperfine field of that order, which would split it.", "The remaining notes are on the crystal's structure and ground state.", "r²SCAN can give a metal moments that are too large, or that the real one lacks, and can choose the wrong order."], "caution": "Some of these results are doubtful; see the notes after them.", "values": {"sites": {"Cr": {"Vzz_1e21_V_per_m2": 0.62, "asymmetry": 0.75, "isotope": "53Cr", "quadrupole_coupling_size_MHz": 2.26, "highest_NQR_line_MHz": 1.23}, "Mn": {"Vzz_1e21_V_per_m2": 0.89, "asymmetry": 0.58, "isotope": "55Mn", "quadrupole_coupling_size_MHz": 7.1, "highest_NQR_line_MHz": 2.01}, "Ga": {"Vzz_1e21_V_per_m2": -12.1, "asymmetry": 0.01, "Vzz_axis": "along c", "isotope": "69Ga", "quadrupole_coupling_size_MHz": 49.8, "highest_NQR_line_MHz": 24.9}, "N1": {"Vzz_1e21_V_per_m2": 0.5, "asymmetry": 0.15, "isotope": "14N", "quadrupole_coupling_size_MHz": 0.246, "highest_NQR_line_MHz": 0.194}, "N2": {"Vzz_1e21_V_per_m2": -0.49, "asymmetry": 0.65, "isotope": "14N", "quadrupole_coupling_size_MHz": 0.241, "highest_NQR_line_MHz": 0.22}}}, "structure": {"cell": {"a": 2.898, "c": 12.883}, "sites": [["Cr", "2d", "1/3", "2/3", 0.0897], ["Mn", "2d", "1/3", "2/3", 0.4109], ["Ga", "2d", "1/3", "2/3", 0.7494], ["N", "1a", 0, 0, 0], ["N", "1b", 0, 0, 0.5]], "relaxed_in": "r²SCAN", "starting_structure": "a calculated one from the Open Quantum Materials Database"}, "ground_state": {"method": "r²SCAN", "program": "dft", "energy_above_hull_meV_per_atom": 121, "magnetic_order": "antiferromagnetic"}, "notes_on_the_results": {"notes": ["By Löwdin's projections, Ga's p orbital along the axis of Vzz holds 1.06 electrons, and the two across it 0.69 each on average. These counts move charge from anions to cations, so they compare only between sites with like neighbours, and to about 0.03 electron. In our tests such counts followed large changes of a gradient, but not always those of about 10%.", "At Cr, Mn, N1 and N2, a coarser mesh of k-points may change the gradient by up to a quarter, or by 0.04 × 10²¹ V/m² where it is small.", "The remaining notes are on the crystal's structure and ground state.", "In its magnetic order, a distortion strains the crystal by up to 2.6% and shifts atoms by up to 0.04 Å, which is averaged out in the structure that is given."]}, "run_times": {"this_property": ["r²SCAN single point with electric field gradients, 2 runs (16 atoms, spin-polarised): 43 s (480 k-points) and 95 s (1,323 k-points) on 16 vCPUs (AMD EPYC).", "r²SCAN single point (16 atoms, 648 k-points, spin-polarised): 84 s on 16 vCPUs (AMD EPYC).", "Together these used 59 vCPU-minutes."]}}